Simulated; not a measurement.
{"subject": "Diffusion of one Cl adatom on bare NiAl(110)", "series": ["Adatoms on bare NiAl(110), in which the adatom changes", "Cl adatoms on bare faces of compounds and semiconductors, in which the substrate changes"], "substrate": "The cell has Al₃₂Ni₃₂ and one adatom, in 11.43 × 9.90 Å at 125°, and is 21.6 Å high. The slab was cut from the bulk crystal, with 4 atomic layers. The lowest 2 are held at the bulk's places. Its lattice constants are r²SCAN+rVV10's. The clean slab was relaxed in each semilocal method, also from one random shake, which found nothing lower by over 0.02 eV.", "method": {"r²SCAN+rVV10": "Plane-wave PAW in the DFT code, with a cutoff of 510 eV (the middle of a smooth one), 3 × 3 k-points centred on Γ, Gaussian smearing of 0.15 eV extrapolated to zero, and a dipole correction. Sites and saddles were run without spin, unless a test of each found a lower magnetic state. Each site and saddle is converged to 0.03 eV/Å on DFT's own forces, and each saddle's DFT curvature along its path is negative or nearly zero, unless a doubt says otherwise. Forces had an SCF tolerance of 1e-6 eV an atom, which is looser than the default. Each energy had the default, and the program's search for lower electronic states.", "rev-vdW-DF2": "Converged in the same way in the same cell, with a cutoff of 420 eV. r²SCAN+rVV10's points didn't give its barriers, so it had a search of its own, from those paths.", "RPBE": "Converged in the same way in the same cell, with a cutoff of 420 eV. r²SCAN+rVV10's points didn't give its barriers, so it had a search of its own, from those paths.", "search": "The learned potential PET-OMat-S v1.0.0, corrected to this case's 16 r²SCAN+rVV10 points, proposed the structures. From 5 unlike places it found 3 sites and traced 8 paths between sites. Exchange with the surface's atoms isn't covered. Every energy here is DFT's, but which sites a saddle joins, and the stability of each point in other directions, rest on that corrected potential.", "left_out": "The energies have no zero-point or thermal part, and no spin–orbit coupling. The cell is neutral, and the surface has no defects but those named."}, "known_errors": ["Against 87 measured barriers on flat faces, mostly of metals, r²SCAN+rVV10's median error is 26% (0.08 eV), more often too high than too low, which misses our mark of 20%. Between cases that share an adatom or a substrate and differ by over 0.1 eV, it has the right order in 169 of 186 pairs, with a mean error of 47% of the mean difference. The measurements have errors too, and those of different laboratories sometimes differ severalfold. Only 9 of them aren't on metals (Ge(001), Si(001), TiO2(110), graphene), and there the median error is 31% (0.09 eV), or 26% in PBEsol.", "Against 26 measured adsorption energies of metal atoms, nearly all on metals, r²SCAN+rVV10's median error is 26% (0.53 eV; always guessing the measured median gives 15%), and it binds too strongly in 21. That misses our mark of 10%.", "A harder search from other starts, begun on another potential, was made for 19 random cases of this sort (4 slower ones, on the less symmetric faces above all, had not ended, and may do worse). It changed 1 of 18 barriers by over 0.03 eV (+0.12 eV), and 3 more had a value in only one of the searches. Rearranged structures are only met by chance, and it met one over 0.1 eV below the usual search's lowest in 4 of those cases. In one its lowest site was 0.1 eV (3%) lower.", "Thicker or wider slabs of this sort weren't tried with an adatom."], "meanings": "An adsorption energy is from the clean slab and the free atom, and is negative where the atom binds. A barrier for hopping is the highest saddle on the lowest route that was found from the adatom's lowest site to a copy of it, less that site's energy. A structure counts as rearranged, and not as a site, if an atom of the slab has left its place, or if the adatom lies over 2 Å below where it would touch the slab from above (by covalent radii).", "energies_eV": {"barrier for hopping, in the easiest direction": {"r²SCAN+rVV10": 0.048, "rev-vdW-DF2": 0.016, "RPBE": 0.046}, "barrier for hopping, in any other direction": {"r²SCAN+rVV10": 0.129, "rev-vdW-DF2": 0.117, "RPBE": 0.192}, "adsorption energy": {"r²SCAN+rVV10": -3.403, "rev-vdW-DF2": -3.274, "RPBE": -2.818}}, "agreement_between_methods": ["The barrier for hopping spans 0.032 eV among these 3 methods, or 87% of their mean size.", "The adsorption energy spans 0.585 eV among these 3 methods, or 18% of their mean size.", "They agree on the sign of each energy that more than one of them gives."], "rates_per_second": {"about": "At 25, 100, 250 and 400 °C, for crossing one copy of that saddle from the site that its barrier counts from, by transition-state theory with no tunnelling or recrossing. Every method takes r²SCAN+rVV10's prefactors, which treat the adatom alone, on a held slab, as a quantum harmonic oscillator. The prefactors haven't been checked against measurements, and an error of 0.1 eV in a barrier changes a rate 49-fold at 25 °C and 5.6-fold at 400 °C.", "hopping, in the easiest direction": {"prefactor": "2.5e12, 2.5e12, 2.5e12, 2.5e12 (from vibrations of 2.9, 3.4 and 6.9 THz at the site, and 3.7 and 7.1 THz across the saddle)", "note": "The barrier is under 3 kT from 25 °C in r²SCAN+rVV10, rev-vdW-DF2 and RPBE. The motion is then no longer by separate hops, and the rate is only a scale.", "r²SCAN+rVV10": "3.9e11, 5.7e11, 8.8e11, 1.1e12", "rev-vdW-DF2": "1.4e12, 1.5e12, 1.8e12, 1.9e12", "RPBE": "4.3e11, 6.1e11, 9.2e11, 1.1e12", "fastest_over_slowest": "3.5, 2.7, 2, 1.7"}, "hopping, in any other direction": {"prefactor": "3.9e12, 3.9e12, 3.9e12, 3.9e12 (from vibrations of 2.9, 3.4 and 6.9 THz at the site, and 2.6 and 6.6 THz across the saddle)", "note": "The barrier is under 3 kT from 250 °C in r²SCAN+rVV10 and rev-vdW-DF2. The motion is then no longer by separate hops, and the rate is only a scale.", "r²SCAN+rVV10": "2.6e10, 7.0e10, 2.2e11, 4.2e11", "rev-vdW-DF2": "4.1e10, 1.0e11, 2.9e11, 5.1e11", "RPBE": "2.2e9, 9.9e9, 5.5e10, 1.4e11", "fastest_over_slowest": "19, 10, 5.3, 3.6"}}, "routes_in_r²SCAN+rVV10": {"barrier for hopping, in the easiest direction": "The route runs along [001]. On the corrected potential the route has 2 moves, of 1.6 and 1.6 Å, and advances by (-2.9, 0.0) Å.", "barrier for hopping, in any other direction": "The route runs across [001]. On the corrected potential the route has 4 moves, of 1.6, 1.5, 1.6 and 1.2 Å, and advances by (0.0, -4.0) Å."}, "sites_and_saddles_in_r²SCAN+rVV10": {"lowest site": {"nearest_neighbours_A": "1 Al at 2.31, 2 Ni at 2.45", "height_over_the_clean_slab's_outermost_atom_A": 1.72, "most_displaced_atom_of_the_slab": "Al, by 0.14 Å", "adatom's_Bader_charge_e": -0.73, "adatom's_Hirshfeld_moment_muB": 0.0, "change_in_the_work_function_eV": -0.06, "atoms_around_the_adatom_A": "Cl 0.00 0.00 0.00; Al 0.00 1.54 -1.73; Ni 1.44 -0.64 -1.87; Ni -1.44 -0.64 -1.87; Al 0.00 -2.72 -1.79; Al 2.90 1.42 -1.76; Al -2.90 1.42 -1.76; Al 0.00 -0.61 -3.82"}, "saddle of the hop in the easiest direction": {"energy_over_the_lowest_site_eV": 0.048, "nearest_neighbours_A": "1 Al at 2.33, 1 Ni at 2.35", "height_over_the_clean_slab's_outermost_atom_A": 1.89, "most_displaced_atom_of_the_slab": "Ni, by 0.09 Å", "adatom's_Bader_charge_e": -0.75, "adatom's_Hirshfeld_moment_muB": 0.0, "change_in_the_work_function_eV": 0.03, "adatom's_rough_share_of_the_motion_along_the_path": 0.97, "atoms_around_the_adatom_A": "Cl 0.00 0.00 0.00; Al 1.03 0.95 -1.86; Ni -0.44 -1.16 -2.00; Al -1.91 0.92 -1.94; Ni 2.51 -1.13 -2.13; Ni -0.45 2.93 -2.12; Al 1.02 -3.17 -1.92; Ni -0.42 0.91 -3.95; Ni -3.34 -1.12 -2.10; Al -1.89 -3.14 -1.90"}, "saddle of the hop in another direction": {"energy_over_the_lowest_site_eV": 0.129, "nearest_neighbours_A": "2 Al at 2.42", "height_over_the_clean_slab's_outermost_atom_A": 1.96, "most_displaced_atom_of_the_slab": "Ni, by 0.09 Å", "adatom's_Bader_charge_e": -0.83, "adatom's_Hirshfeld_moment_muB": 0.0, "change_in_the_work_function_eV": 0.05, "adatom's_rough_share_of_the_motion_along_the_path": 0.94, "atoms_around_the_adatom_A": "Cl 0.00 0.00 0.00; Al 1.46 0.01 -1.92; Al -1.47 0.01 -1.92; Ni 0.00 -2.05 -2.17; Ni 0.00 2.06 -2.17; Ni 0.00 0.01 -3.99; Ni 2.87 -2.01 -2.17; Ni -2.87 -2.01 -2.17; Ni 2.87 2.03 -2.17; Ni -2.87 2.03 -2.17"}, "other site 1": {"energy_over_the_lowest_site_eV": 0.036, "nearest_neighbours_A": "1 Ni at 2.36, 1 Al at 2.48, 1 Al at 2.49", "height_over_the_clean_slab's_outermost_atom_A": 1.84, "most_displaced_atom_of_the_slab": "Ni, by 0.08 Å", "adatom's_Bader_charge_e": -0.79, "adatom's_Hirshfeld_moment_muB": 0.0, "change_in_the_work_function_eV": -0.04, "atoms_around_the_adatom_A": "Cl 0.00 0.00 0.00; Ni -0.01 -1.31 -1.97; Al 1.46 0.78 -1.84; Al -1.47 0.78 -1.84; Ni -0.01 2.80 -2.08; Ni 2.91 -1.26 -2.07; Ni -2.92 -1.26 -2.07; Ni -0.01 0.77 -3.90; Al 1.45 -3.30 -1.86; Al -1.47 -3.30 -1.86"}}, "in_the_other_searches": {"rev-vdW-DF2": {"lowest site": {"nearest_neighbours_A": "1 Ni at 2.43, 2 Al at 2.50", "size_of_the_adatom's_moment_muB": 0.0}, "saddle of the easiest hop": {"nearest_neighbours_A": "1 Al at 2.30, 1 Ni at 2.44", "size_of_the_adatom's_moment_muB": 0.0}}, "RPBE": {"lowest site": {"nearest_neighbours_A": "1 Al at 2.20", "size_of_the_adatom's_moment_muB": 0.0}, "saddle of the easiest hop": {"nearest_neighbours_A": "1 Al at 2.29", "size_of_the_adatom's_moment_muB": 0.0}}}, "clean_surface": {"work_function_eV": {"r²SCAN+rVV10": 4.87, "rev-vdW-DF2": 4.87, "RPBE": 4.61}, "top_layer's_d_band_centre_from_the_Fermi_level_eV": {"r²SCAN+rVV10": {"Ni": -1.64}}}, "free_atom": {"moment_muB": {"r²SCAN+rVV10": 1.0, "rev-vdW-DF2": 1.0, "RPBE": 1.0}}, "run_times": ["r²SCAN+rVV10 relaxation of a clean slab (64 atoms): 407 s on 16 vCPUs (AMD EPYC).", "search for sites and paths on the learned potential PET-OMat-S v1.0.0 (65 atoms): 160 s on 8 vCPUs (AMD EPYC).", "r²SCAN+rVV10 single points that steer the search in the DFT code, 2 runs (65 atoms): 14 to 17 s each on one H100.", "search for sites and paths on the learned potential PET-OMat-S v1.0.0, corrected to the DFT points so far, 10 runs (65 atoms): 103 to 181 s each on 8 vCPUs (AMD EPYC, Intel Xeon).", "r²SCAN+rVV10 points that settle a minimum, and its search for lower states, in the DFT code, 3 runs (65 atoms): 38 to 43 s each on one H100.", "r²SCAN+rVV10 points that settle a saddle, and its search for lower states, in the DFT code, 3 runs (65 atoms): 34 to 47 s each on one H100.", "r²SCAN+rVV10 single point of a clean slab, with the search for lower states, in the DFT code (64 atoms): 502 s on 16 vCPUs (AMD EPYC).", "r²SCAN+rVV10 states of a free atom in the DFT code (1 atoms): 708 s on 8 vCPUs (Intel Xeon).", "r²SCAN+rVV10 single points for the adatom's vibrations in the DFT code, 3 runs (65 atoms): 18 to 35 s each on one H100.", "rev-vdW-DF2 relaxation of a clean slab, 2 runs (64 atoms): 36 to 160 s each on 16 vCPUs (AMD EPYC).", "rev-vdW-DF2 single point of a clean slab, with the search for lower states, in the DFT code (64 atoms): 246 s on 16 vCPUs (Intel Xeon).", "rev-vdW-DF2 states of a free atom in the DFT code (1 atoms): 169 s on 8 vCPUs (AMD EPYC 9755).", "rev-vdW-DF2 points that settle a minimum, and its search for lower states, in the DFT code, 4 runs (65 atoms): 23 to 35 s each on one H100.", "rev-vdW-DF2 points that settle a saddle, and its search for lower states, in the DFT code, 5 runs (65 atoms): 26 to 53 s each on one H100.", "rev-vdW-DF2 single points that steer the search in the DFT code, 2 runs (65 atoms): 14 to 15 s each on one H100.", "RPBE relaxation of a clean slab, 2 runs (64 atoms): 27 to 177 s each on 16 vCPUs (AMD EPYC).", "RPBE single point of a clean slab, with the search for lower states, in the DFT code (64 atoms): 148 s on 16 vCPUs (AMD EPYC).", "RPBE states of a free atom in the DFT code (1 atoms): 31 s on 8 vCPUs (AMD EPYC).", "RPBE points that settle a minimum, and its search for lower states, in the DFT code, 5 runs (65 atoms): 24 to 38 s each on one H100.", "RPBE points that settle a saddle, and its search for lower states, in the DFT code, 5 runs (65 atoms): 27 to 41 s each on one H100.", "RPBE single points that steer the search in the DFT code (65 atoms): 17 s on one H100."]}